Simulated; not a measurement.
{"formula": "Ag2In2GeS6", "space_group": "Cc", "property": "vacancy", "of": {"defect": "Ag vacancy", "site": ["Ag", "4a", 0, 0.0888, 0], "charge": 0}, "method": {"name": "r²SCAN supercell, relaxed in a fixed cell", "program": "dft", "known_error": "In 25 pure metals the vacancy's energy was 0.3 eV from the measured one on average and up to 1.1 eV off, and five vacancies other than O's in compounds with a gap were 0.2 to 1.1 eV too low; no alloy or metallic compound was checked, and of magnetic compounds only two oxides, whose O vacancies were 0.3 and 0.9 eV too high."}, "notes": ["It is in a supercell of 66 atoms that repeats every 12.3 Å.", "In the compound the chemical potential of Ag is at most its element's, and wherever it is lower, the vacancy costs less by as much.", "This functional tends to spread holes that may really be localised, with a distortion and a deep level, and no starting structure was made to localise a single one.", "Only the neutral defect was calculated, though in a crystal with a gap a charged one may cost less.", "An element's sites are numbered in the order in which the structure lists them.", "The remaining notes are on the crystal's structure and ground state.", "r²SCAN puts Cu's and Ag's filled d levels too high, so such a compound's gap is typically 0.6 to 1.1 eV too narrow, and can close."], "caution": "Some of these results are doubtful; see the notes after them.", "structure": {"cell": {"a": 12.338, "b": 7.255, "c": 12.313, "beta": 109.51}, "sites": [["Ag", "4a", 0, 0.0888, 0], ["Ag", "4a", 0.1991, 0.2845, 0.6499], ["In", "4a", 0.0192, 0.4062, 0.3017], ["In", "4a", 0.3398, 0.0652, 0.9984], ["Ge", "4a", 0.2724, 0.235, 0.2431], ["S", "4a", 0.0085, 0.2613, 0.4812], ["S", "4a", 0.1985, 0.0065, 0.8007], ["S", "4a", 0.2005, 0.2579, 0.0542], ["S", "4a", 0.2207, 0.4841, 0.3175], ["S", "4a", 0.3929, 0.2243, 0.6142], ["S", "4a", 0.4608, 0.2405, 0.2961]], "relaxed_in": "r²SCAN", "starting_structure": "a calculated one from the Materials Project"}, "values": {"formation_energy_with_its_atom_put_in_its_element_eV": 1.27, "the_same_with_no_atom_moved_eV": 1.4, "element_as": "fcc Ag (space group Fm-3m)", "change_of_net_moment_muB": null}, "ground_state": {"method": "r²SCAN", "program": "dft", "energy_above_hull_meV_per_atom": 0, "magnetic_order": "none"}, "notes_on_the_results": {"notes": ["Of the sites that DFT relaxed, the cheapest is Ag1.", "Relaxing moves the nearest atoms: 4 S by 0.02 Å inwards on average.", "It has no moment in this cell, where both spins share an odd number of electrons equally, though a lone vacancy would have at least one unpaired. The crystal's gap in r²SCAN is 1.38 eV, and the vacancy leaves 1.0 holes in the valence band or near it. Electrons or holes crowd the band of so small a cell, and an estimate of that, 0.11 eV, has been taken off the energy. Even so, the vacancy's energy can lie 0.5 eV from a lone one's.", "A learned potential (PET-OMat) gave DFT its first guesses, and found no other low minimum by pushing the atoms around this vacancy. Also relaxed: Ag2, 0.06 eV higher (its largest move is S's 0.11 Å).", "The remaining notes are on the crystal's structure and ground state.", "Learned potentials relaxed some other structures of this formula and put them higher, and DFT didn't calculate them, so one may still be lower."]}, "run_times": {"this_property": ["The learned potential PET-OMat, relaxations of a supercell with a vacancy (65 atoms, 2 defect positions): 55 s on 16 vCPUs (Intel Xeon).", "r²SCAN relaxation in a fixed cell, 3 runs (5 k-points): from 28 s to 61 s (both of those: 65 atoms, 4 steps) on 16 vCPUs (Intel Xeon), summing to 2.3 min.", "r²SCAN single point, 8 runs (65 atoms): from 22 s (5 k-points) to 70 s (5 k-points, spin-polarised) on 16 vCPUs (Intel Xeon), summing to 6.1 min.", "r²SCAN single point, 2 runs (22 atoms): 25 s (15 k-points) and 41 s (36 k-points) on 4 vCPUs (Intel Xeon).", "Together these used 2.6 vCPU-hours.", "Its runs, timed or not, include those on the perfect crystal, but not any shared ones behind its element's energy."]}}